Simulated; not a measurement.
{"material": "amorphous Si₇₃B₂₇ oxide", "nominal_atomic_percent": {"B": 9.42, "O": 65.1, "Si": 25.48}, "how_its_cells_were_made": "The learned potential PET-MAD-S 1.6 cooled 6 melts of about 102 atoms (starting temperature 4200 to 4500 K) at 120 K/ps, with its pressure corrected to DFT's, to 45% of their starting temperature, and then to 300 K in a few ps. VASP, in r²SCAN+rVV10 without spin, then relaxed each glass's atoms and volume at 0 K. Springs kept the hot anions from pairing. So fast a quench leaves more disorder than a real glass has, and the composition may really crystallise or unmix.", "caution": "Some of these results are doubtful; see the notes after them.", "cell": "Number 3 of 6. One cell's values scatter about the glass's.", "atoms_in_the_cell": {"B": 10, "O": 67, "Si": 26}, "structure": {"method": "A learned potential's quench, last relaxed in r²SCAN+rVV10 by our DFT code.", "cubic_cell_side_angstrom": 11.271, "positions_angstrom": {"B": [[8.6, 2.67, 10.14], [0.19, 10.35, 8.99], [4.26, 8.94, 4.26], [10.36, 3.1, 7.05], [0.54, 10.99, 3.84], [4.23, 7.08, 8.84], [1.68, 4.52, 0.43], [1.39, 3.9, 7.9], [8.72, 3.72, 5.25], [4.15, 7.25, 2.42]], "O": [[0.78, 5.26, 1.13], [1.45, 3.17, 0.32], [1.11, 9.8, 3.48], [0.29, 10.03, 0.63], [10.27, 8.79, 4.7], [0.51, 0.06, 5.15], [1.13, 7.34, 3.9], [2.19, 4.16, 6.82], [0.04, 3.71, 7.83], [2.0, 4.99, 4.38], [11.06, 7.63, 10.88], [4.15, 1.03, 3.25], [9.45, 5.51, 1.04], [1.81, 0.73, 1.12], [3.96, 5.75, 8.79], [3.8, 9.23, 5.51], [7.88, 7.85, 5.01], [2.82, 5.06, 11.13], [8.44, 2.45, 4.73], [2.72, 2.94, 2.5], [8.3, 8.44, 9.16], [9.11, 9.24, 0.32], [0.23, 6.11, 6.02], [10.32, 7.88, 7.54], [8.42, 2.65, 0.17], [5.8, 11.16, 1.5], [6.72, 9.7, 10.81], [0.88, 0.25, 8.98], [1.01, 2.67, 4.97], [3.66, 3.03, 4.95], [5.67, 0.84, 10.29], [3.35, 1.18, 9.15], [6.16, 5.93, 4.02], [4.79, 7.63, 9.97], [8.6, 10.76, 4.44], [4.2, 8.08, 1.35], [2.96, 10.3, 7.7], [8.76, 2.72, 8.93], [1.05, 6.71, 8.65], [4.32, 5.9, 2.24], [8.61, 1.27, 2.43], [1.58, 8.29, 6.61], [3.97, 7.75, 3.68], [10.54, 1.77, 6.71], [2.01, 3.9, 9.09], [4.57, 3.41, 9.7], [5.29, 3.53, 2.98], [2.38, 7.91, 10.75], [4.16, 10.01, 10.96], [3.88, 1.97, 0.4], [6.79, 5.1, 1.56], [5.08, 9.84, 3.62], [10.65, 8.18, 2.18], [1.95, 1.32, 6.93], [7.57, 7.18, 0.13], [3.93, 7.86, 7.75], [10.29, 3.29, 1.99], [0.92, 9.22, 9.15], [8.6, 9.6, 6.73], [10.81, 5.35, 3.46], [10.44, 1.11, 0.53], [8.21, 6.89, 2.75], [9.43, 3.87, 6.4], [10.13, 10.28, 8.74], [6.53, 0.81, 3.92], [8.34, 4.94, 4.67], [11.21, 0.44, 2.86]], "Si": [[0.69, 5.91, 4.46], [3.39, 4.53, 9.67], [10.59, 8.74, 0.69], [2.23, 3.69, 5.3], [7.99, 6.17, 1.32], [1.05, 7.8, 9.87], [0.48, 7.23, 7.18], [5.59, 10.76, 11.22], [3.88, 8.41, 11.08], [7.9, 8.62, 10.72], [8.78, 9.26, 5.16], [10.66, 4.87, 1.91], [3.06, 8.9, 6.89], [9.44, 2.09, 1.34], [7.71, 6.4, 4.22], [9.32, 9.03, 8.06], [0.3, 0.23, 1.27], [5.4, 0.03, 3.06], [4.41, 1.85, 10.15], [8.12, 1.02, 3.97], [0.65, 1.43, 5.96], [5.63, 5.09, 2.72], [0.13, 8.53, 3.57], [2.32, 0.41, 8.22], [2.46, 2.19, 1.1], [4.02, 2.63, 3.43]]}}, "density": {"method": "The volume that VASP's r²SCAN+rVV10 gave after the learned potential's quench.", "known_error": "It was 4% from the measured density (root mean square) in 45 oxide glasses and dense films.", "g_per_cm3": 2.22}, "thermal_conductivity": {"method": "Calculated by the harmonic theory of Allen and Feldman, in r²SCAN+rVV10 without spin, by our plane-wave PAW DFT code. That relaxed the cell's atoms again at its volume, to 0.003 eV/Å, and found its force constants by perturbation theory, at 500 eV and Γ. They were interpolated to 4×4×4 wavevectors, with the long-ranged forces of the Born charges. A mode's diffusivity sums its couplings to the others by the heat flux, and we gave that sum's delta function a Gaussian's standard deviation of 1.6 meV, which is four spacings of the lower half of the modes. The modes have Bose–Einstein statistics, and the structure is frozen at every temperature. Anharmonicity, the long free paths of sound waves, any electrons' heat and a film's interfaces are left out.", "known_error": "It usually reads low, and it failed its check on films. For about 55 bulk oxide glasses at room temperature, it gave a median 0.8 of the measured value, and 0.65 to 1.1 for eight in ten. About a quarter of those were measured as diffusivities, which we multiplied by our own heat capacities. For 19 oxide and nitride films the median was 0.8 too, but that range was 0.5 to 1.6, and it predicted the changes between one laboratory's films no better than assuming none. In–Zn and In–Ga–Zn oxides read 0.45 to 0.75, and no oxide of Hf or Zr could be checked. Other temperatures are nearly unchecked, and the cold values can be much lower still, as Si₃N₄'s was at 100 K.", "at_300_k_w_per_m_k": 0.854, "along_x_y_and_z_at_300_k_w_per_m_k": [0.707, 0.983, 0.872], "by_temperature_w_per_m_k": {"100 K": 0.423, "150 K": 0.588, "200 K": 0.704, "250 K": 0.789, "300 K": 0.854, "400 K": 0.945, "500 K": 1.0, "600 K": 1.04}}, "dielectric_response": {"method": "Perturbation theory in r²SCAN+rVV10 by our DFT code, on a shifted 2×2×2 mesh, with the ions' part from the harmonic modes at Γ. One soft mode can dominate that part in a cell.", "known_error": "These weren't themselves checked against measurements. In 356 oxide cells both constants were a median 2% above those of a method in VASP, whose static constant erred by about 25% against measured oxides. That one was 1.6 to 1.8 times too high for five of nine films with much La or Zr, and only 0.4 to 0.6 of the four highest measured constants, those of Nb₂O₅, SrTa₂O₆, LaLuO₃ and a bismuth borate.", "electronic_dielectric_constant": 2.19, "static_dielectric_constant": 3.9, "mean_born_charges_e": {"B": 2.21, "O": -1.58, "Si": 3.23}}, "notes_on_the_results": {"caution": ["In this cell, as last relaxed in r²SCAN+rVV10 by our DFT code, boron has only two neighbours within 2 Å at 1 of 10 sites. The learned potential's fast quench often leaves such atoms, which a real glass needn't have. In r²SCAN+rVV10, cells with them typically have a harmonic mode at 1,800 to 2,100 cm⁻¹, which cells without them lack."]}, "run_times": ["r²SCAN+rVV10 relaxation, perturbation theory with a field and Allen–Feldman sums in our DFT code (103 atoms): 445 s on 16 vCPUs (AMD EPYC)."]}